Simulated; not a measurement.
{"material": "amorphous SiO₂/largely crystalline HfO₂ with an oxide layer of 50% La and 50% Ta", "family": "dipole layers between amorphous silica and largely crystalline hafnia", "design": {"dopant": "La", "codopant": "Ta", "share": 50}, "added_cations_1e14_per_cm2": {"La": 3.63, "Ta": 3.63}, "method": "Learned potentials made this structure. NEP89 quenched the two films, and PET-MAD relaxed them, and then, with every mass set to 25 u, melted the middle of the stack at 5000 K, held it at 3200 K for 4.5 ps, cooled it to 1400 K in 9 ps and then to 100 K, and relaxed it. r²SCAN at 500 eV (PAW, Γ point, dipole correction) then relaxed it for up to 12 steps, towards 0.12 eV/Å. Atoms tagged 0 stayed where the potentials put them, and those tagged 2 moved as one body. The undoped stacks' and crystalline oxides' values were calculated beforehand in the DFT code, with the same PAW files. A threshold shift is the vacuum step of a blank, which is the same stack with a layer of HfO₂, less this stack's.", "check_against_measurements": "This method missed its check: for six elements, differences between mean shifts were 0.32 V off, where 0.25 was allowed and predicting no change gives 0.44. That supports a large change's direction, and not its size. The other quantities are unchecked.", "limits": "There is no silicon channel, gate metal or fixed charge, and the layer was put at the interface by hand. The potentials have no explicit long-range electrostatics. PET-MAD's energies favour large dipoles more than r²SCAN's do, so it probably exaggerates differences between layers. The slab's free faces can set its gap. The melt's height is fixed by an assumed volume for each oxide, which the added thickness mostly repeats.", "note": "This is one small glass. Its step scatters from glass to glass by 0.6 to 1.2 V, depending on the layer, so only the mean of many is a prediction. A state's shares are as the DFT code divides it among the atoms, and another division would give other shares.", "zero_of_the_shifts": "The blank only adds HfO₂ to HfO₂, which should shift nothing, yet its vacuum step lies 0.26 ± 0.05 V from that of the stack with no layer, for an unknown cause. So the zero of these shifts is unsure by about that much, and those from the blank were mostly more negative than the measured ones.", "threshold_shift_of_all_cells_V": {"mean": -0.384, "standard_error": 0.066, "cells": 128, "mean_from_the_stack_with_no_layer": -0.119}, "r2SCAN": {"vacuum_step_hafnia_less_silica_eV": 0.449, "slab_gap_eV": 3.565, "highest_filled_state_shares": {"Si": 0.0, "O": 0.95, "Hf": 0.05, "La": 0.0, "Ta": 0.0}, "lowest_empty_state_shares": {"Si": 0.02, "O": 0.35, "Hf": 0.02, "La": 0.08, "Ta": 0.53}, "threshold_shift_V": -0.845, "largest_force_left_eV_per_angstrom": 0.116, "dopants": {"La": {"effective_coordination_number": 6.06, "oxygen_bond_angstrom": 2.452, "share_of_its_oxygens_on_Si": 0.23, "share_of_its_oxygens_on_Hf": 0.77}, "Ta": {"effective_coordination_number": 5.39, "oxygen_bond_angstrom": 1.967, "share_of_its_oxygens_on_Si": 0.32, "share_of_its_oxygens_on_Hf": 0.59}}, "Si_O_Si_bridges": 43, "oxygens_on_one_Si": 10, "O_O_bonds": 0}, "structure_from_the_learned_potentials": {"cell_angstrom": [10.5, 10.5, 31.0], "elements": "Si O O Si Si Si Si O O Si Si O Si O O O O O O Si O O Si O O O O Si O Si O Si O O O O O O Si O O O Si O Si O Si Si O Si O Si Si O O Si O O O O O O O Si O Si O O O O O O O O O O Hf O O O O O O Hf Hf O Hf Hf Hf Hf O Hf O O Hf Hf Hf O O O O O O Hf Hf O O O O O O O Hf O O Hf O O O O O Hf O Hf O O O O O O O Hf O Hf O Hf Hf O O O Hf O Hf Hf O O O La O O O O O La O O Ta O Ta O La Ta O O O O Ta La", "tags": "111001111100101010001101100110101000101010111000011100101001101101110101111211211211111112111211211121221121112122111221211122121221121121112211111111111111111111111111", "positions_angstrom": [[0.017, 1.167, 13.132], [4.458, 4.654, 10.98], [2.973, 8.158, 11.547], [3.596, 3.694, 6.841], [5.059, 10.08, 8.661], [6.9, 4.555, 14.202], [1.552, 7.425, 11.724], [9.943, 10.237, 12.576], [9.31, 2.28, 13.068], [1.603, 8.142, 14.574], [6.963, 6.134, 8.429], [6.933, 4.547, 8.719], [9.745, 9.496, 11.12], [4.485, 0.013, 5.451], [5.678, 4.024, 13.278], [4.47, 0.942, 7.965], [1.11, 1.802, 12.101], [0.477, 1.61, 8.108], [4.698, 9.013, 7.514], [1.615, 8.083, 7.3], [10.338, 2.7, 16.334], [10.167, 5.785, 9.566], [4.222, 6.594, 6.794], [10.415, 4.262, 11.69], [8.02, 3.515, 10.992], [10.227, 4.294, 7.45], [6.672, 10.283, 8.828], [4.422, 8.885, 11.425], [2.936, 3.748, 12.88], [5.058, 1.201, 6.448], [8.31, 4.637, 13.353], [3.952, 9.093, 6.05], [10.072, 0.044, 9.951], [4.401, 7.62, 5.514], [2.312, 8.982, 6.091], [0.42, 6.954, 7.228], [1.055, 7.2, 13.306], [8.428, 6.353, 7.726], [4.334, 3.365, 9.941], [5.656, 6.439, 7.537], [0.318, 8.263, 11.082], [4.059, 3.789, 8.389], [2.654, 2.276, 12.173], [3.29, 2.343, 10.681], [7.206, 3.241, 9.623], [4.502, 2.638, 5.997], [7.608, 0.792, 7.929], [0.862, 3.185, 7.925], [8.03, 2.126, 8.8], [7.247, 7.72, 11.175], [8.697, 3.847, 18.27], [0.704, 4.88, 10.403], [9.959, 5.845, 7.967], [2.048, 3.235, 6.825], [8.204, 9.041, 10.945], [10.395, 0.1, 8.362], [7.191, 6.901, 9.799], [1.39, 3.783, 9.352], [3.802, 5.15, 6.193], [4.355, 9.753, 10.057], [3.294, 1.255, 13.195], [8.996, 0.065, 7.5], [4.086, 6.028, 13.432], [4.296, 4.648, 12.61], [0.916, 9.347, 8.101], [9.014, 3.656, 12.241], [5.768, 2.615, 10.006], [5.645, 7.863, 11.378], [6.688, 1.162, 6.613], [1.736, 5.954, 11.05], [2.917, 7.122, 7.709], [7.89, 7.068, 12.477], [3.796, 0.343, 21.435], [2.562, 2.549, 16.237], [1.825, 7.652, 18.454], [6.728, 0.242, 25.549], [3.842, 4.908, 18.128], [9.367, 9.893, 20.797], [8.657, 6.019, 23.909], [4.054, 2.902, 21.203], [3.709, 0.543, 18.619], [9.922, 3.978, 23.168], [1.674, 4.81, 18.062], [10.187, 0.527, 19.328], [8.338, 2.393, 16.602], [4.849, 9.795, 12.678], [2.712, 7.485, 20.456], [5.783, 5.506, 20.731], [0.066, 2.336, 22.137], [5.255, 5.819, 24.418], [9.091, 7.461, 21.759], [5.638, 2.226, 22.43], [2.486, 7.127, 15.524], [3.568, 9.41, 24.377], [5.593, 9.889, 20.727], [10.303, 5.924, 22.548], [7.594, 7.597, 23.203], [3.764, 5.668, 20.1], [1.068, 2.016, 18.59], [6.212, 1.349, 20.462], [6.64, 4.82, 25.393], [6.472, 6.016, 14.88], [0.36, 7.52, 23.673], [5.488, 9.861, 24.358], [0.178, 3.986, 19.259], [6.881, 9.436, 19.162], [7.401, 2.685, 23.459], [6.204, 6.092, 22.622], [1.559, 3.409, 20.814], [3.698, 7.554, 22.184], [1.979, 2.482, 23.294], [1.085, 8.132, 21.246], [2.732, 0.554, 23.121], [6.053, 7.889, 24.529], [4.688, 8.485, 15.117], [8.35, 8.209, 19.991], [4.197, 8.65, 19.809], [6.373, 0.274, 22.742], [4.613, 4.106, 23.396], [6.767, 8.529, 21.549], [3.501, 6.55, 24.921], [2.854, 4.017, 22.436], [3.716, 4.923, 16.036], [0.086, 7.893, 17.49], [8.536, 9.276, 23.82], [9.88, 0.81, 23.264], [6.697, 3.779, 21.152], [8.892, 2.406, 25.498], [9.988, 6.228, 16.199], [1.828, 5.645, 22.886], [4.448, 1.296, 23.945], [7.193, 2.781, 19.433], [5.891, 4.529, 18.809], [8.17, 0.935, 24.379], [6.988, 6.654, 19.736], [10.233, 9.215, 22.565], [8.294, 4.061, 24.594], [9.488, 2.398, 20.402], [1.2, 0.833, 21.027], [2.988, 0.147, 16.063], [2.451, 7.678, 23.676], [1.446, 9.609, 23.425], [4.518, 1.598, 17.031], [2.837, 1.763, 19.962], [5.114, 1.228, 15.09], [6.382, 2.299, 17.58], [0.607, 0.952, 14.623], [8.845, 7.468, 14.42], [9.316, 6.901, 18.685], [7.74, 8.248, 16.44], [8.456, 1.183, 18.39], [0.854, 10.253, 17.636], [3.79, 2.999, 18.467], [1.365, 4.674, 15.73], [10.282, 5.261, 20.633], [7.346, 3.741, 15.517], [7.495, 9.917, 17.293], [0.301, 8.565, 15.449], [4.532, 6.617, 15.267], [4.937, 6.693, 17.221], [3.688, 8.895, 17.545], [4.049, 10.427, 14.277], [5.673, 10.235, 17.076], [8.197, 0.534, 15.906], [9.275, 9.304, 18.331], [2.398, 9.338, 13.933], [1.244, 1.247, 16.44], [7.494, 5.885, 17.543]]}, "structure_after_r2SCAN": {"cell_angstrom": [10.5, 10.5, 31.0], "elements": "Si O O Si Si Si Si O O Si Si O Si O O O O O O Si O O Si O O O O Si O Si O Si O O O O O O Si O O O Si O Si O Si Si O Si O Si Si O O Si O O O O O O O Si O Si O O O O O O O O O O Hf O O O O O O Hf Hf O Hf Hf Hf Hf O Hf O O Hf Hf Hf O O O O O O Hf Hf O O O O O O O Hf O O Hf O O O O O Hf O Hf O O O O O O O Hf O Hf O Hf Hf O O O Hf O Hf Hf O O O La O O O O O La O O Ta O Ta O La Ta O O O O Ta La", "tags": "111001111100101010001101100110101000101010111000011100101001101101110101111211211211111112111211211121221121112122111221211122121221121121112211111111111111111111111111", "positions_angstrom": [[0.015, 1.138, 13.091], [4.446, 4.63, 10.953], [2.977, 8.142, 11.495], [3.596, 3.694, 6.841], [5.059, 10.08, 8.661], [6.894, 4.506, 14.159], [1.559, 7.414, 11.674], [9.946, 10.208, 12.544], [9.304, 2.251, 13.03], [1.604, 8.101, 14.509], [6.963, 6.134, 8.429], [6.933, 4.547, 8.719], [9.742, 9.471, 11.099], [4.485, 0.013, 5.451], [5.688, 3.974, 13.218], [4.47, 0.942, 7.965], [1.1, 1.792, 12.064], [0.477, 1.61, 8.108], [4.698, 9.013, 7.514], [1.615, 8.083, 7.3], [10.331, 2.636, 16.263], [10.154, 5.773, 9.563], [4.222, 6.594, 6.794], [10.416, 4.255, 11.684], [8.023, 3.518, 10.973], [10.227, 4.294, 7.45], [6.672, 10.283, 8.828], [4.428, 8.856, 11.391], [2.948, 3.684, 12.854], [5.058, 1.201, 6.448], [8.318, 4.609, 13.337], [3.952, 9.093, 6.05], [10.051, 0.035, 9.938], [4.401, 7.62, 5.514], [2.312, 8.982, 6.091], [0.42, 6.954, 7.228], [1.053, 7.169, 13.24], [8.428, 6.353, 7.726], [4.332, 3.342, 9.93], [5.656, 6.439, 7.537], [0.323, 8.251, 11.022], [4.059, 3.789, 8.389], [2.656, 2.223, 12.13], [3.28, 2.313, 10.634], [7.199, 3.239, 9.618], [4.502, 2.638, 5.997], [7.608, 0.792, 7.929], [0.862, 3.185, 7.925], [8.03, 2.126, 8.8], [7.24, 7.697, 11.16], [8.673, 3.745, 18.171], [0.7, 4.873, 10.395], [9.959, 5.845, 7.967], [2.048, 3.235, 6.825], [8.201, 9.018, 10.96], [10.395, 0.1, 8.362], [7.215, 6.919, 9.767], [1.39, 3.783, 9.352], [3.802, 5.15, 6.193], [4.345, 9.755, 10.042], [3.3, 1.165, 13.101], [8.996, 0.065, 7.5], [4.078, 5.986, 13.372], [4.296, 4.601, 12.581], [0.916, 9.347, 8.101], [9.013, 3.636, 12.221], [5.767, 2.598, 9.989], [5.634, 7.818, 11.306], [6.688, 1.162, 6.613], [1.746, 5.945, 11.004], [2.917, 7.122, 7.709], [7.866, 6.988, 12.43], [3.776, 0.232, 21.325], [2.565, 2.466, 16.162], [1.802, 7.529, 18.361], [6.682, 0.121, 25.427], [3.809, 4.803, 18.029], [9.352, 9.774, 20.687], [8.612, 5.897, 23.787], [4.019, 2.79, 21.096], [3.74, 0.442, 18.55], [9.876, 3.857, 23.046], [1.646, 4.699, 17.939], [10.175, 0.407, 19.235], [8.336, 2.309, 16.512], [4.904, 9.747, 12.633], [2.69, 7.358, 20.357], [5.748, 5.411, 20.613], [0.034, 2.22, 22.036], [5.21, 5.698, 24.297], [9.056, 7.342, 21.637], [5.592, 2.118, 22.32], [2.489, 7.089, 15.456], [3.522, 9.289, 24.255], [5.577, 9.789, 20.613], [10.258, 5.806, 22.439], [7.548, 7.476, 23.081], [3.719, 5.539, 19.99], [1.058, 1.906, 18.48], [6.186, 1.258, 20.358], [6.594, 4.699, 25.271], [6.457, 5.959, 14.829], [0.314, 7.398, 23.551], [5.442, 9.74, 24.237], [0.155, 3.877, 19.154], [6.88, 9.373, 19.068], [7.356, 2.564, 23.337], [6.166, 5.972, 22.496], [1.528, 3.288, 20.692], [3.685, 7.386, 22.079], [1.934, 2.36, 23.172], [1.079, 8.009, 21.162], [2.686, 0.432, 23.0], [6.008, 7.768, 24.407], [4.678, 8.433, 15.035], [8.322, 8.099, 19.879], [4.171, 8.531, 19.716], [6.327, 0.153, 22.62], [4.568, 3.984, 23.274], [6.735, 8.415, 21.426], [3.455, 6.429, 24.799], [2.808, 3.902, 22.32], [3.703, 4.854, 15.941], [0.077, 7.79, 17.396], [8.49, 9.155, 23.698], [9.834, 0.689, 23.142], [6.667, 3.694, 21.04], [8.847, 2.284, 25.376], [9.999, 6.156, 16.055], [1.783, 5.523, 22.764], [4.402, 1.175, 23.823], [7.172, 2.685, 19.346], [5.854, 4.43, 18.693], [8.124, 0.813, 24.258], [6.957, 6.556, 19.62], [10.188, 9.1, 22.47], [8.248, 3.94, 24.472], [9.472, 2.277, 20.285], [1.185, 0.722, 20.919], [2.99, 0.08, 15.992], [2.405, 7.556, 23.555], [1.401, 9.487, 23.303], [4.526, 1.509, 16.96], [2.826, 1.649, 19.862], [5.099, 1.193, 15.012], [6.38, 2.203, 17.495], [0.607, 0.908, 14.568], [8.848, 7.444, 14.355], [9.298, 6.794, 18.564], [7.746, 8.169, 16.362], [8.452, 1.067, 18.272], [0.884, 10.139, 17.559], [3.777, 2.899, 18.379], [1.354, 4.586, 15.627], [10.276, 5.154, 20.515], [7.32, 3.679, 15.468], [7.49, 9.848, 17.201], [0.303, 8.528, 15.377], [4.525, 6.566, 15.212], [4.91, 6.626, 17.147], [3.641, 8.814, 17.464], [4.061, 10.359, 14.221], [5.668, 10.135, 16.96], [8.172, 0.467, 15.799], [9.275, 9.204, 18.227], [2.396, 9.293, 13.855], [1.244, 1.186, 16.399], [7.457, 5.781, 17.434]]}, "run_times": ["melt and quench of 2 cells with the learned potential PET-MAD, 64 runs (168 atoms): 2,310 to 6,753 s each on 4 vCPUs (AMD EPYC, Intel Xeon).", "r²SCAN relaxation, 128 runs (168 atoms): 128 to 709 s each on 16 vCPUs (AMD EPYC, Intel Xeon).", "HSE06 single point, 4 runs (168 atoms): 451 to 754 s each on 16 vCPUs (AMD EPYC)."]}